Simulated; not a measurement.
{"material": "amorphous SiO₂/largely crystalline HfO₂ with an oxide layer of 75% In and 25% Ge", "family": "dipole layers between amorphous silica and largely crystalline hafnia", "design": {"dopant": "Ge", "codopant": "In", "share": 75}, "added_cations_1e14_per_cm2": {"Ge": 1.81, "In": 5.44}, "method": "Learned potentials made this structure. NEP89 quenched the two films, and PET-MAD relaxed them, and then, with every mass set to 25 u, melted the middle of the stack at 5000 K, held it at 3200 K for 4.5 ps, cooled it to 1400 K in 9 ps and then to 100 K, and relaxed it. r²SCAN at 500 eV (PAW, Γ point, dipole correction) then relaxed it for up to 12 steps, towards 0.12 eV/Å. Atoms tagged 0 stayed where the potentials put them, and those tagged 2 moved as one body. The undoped stacks' and crystalline oxides' values were calculated beforehand in the DFT code, with the same PAW files. A threshold shift is the vacuum step of a blank, which is the same stack with a layer of HfO₂, less this stack's.", "check_against_measurements": "This method missed its check: for six elements, differences between mean shifts were 0.32 V off, where 0.25 was allowed and predicting no change gives 0.44. That supports a large change's direction, and not its size. The other quantities are unchecked. No measured shift was compared for Ge. No measured shift was compared for In.", "limits": "There is no silicon channel, gate metal or fixed charge, and the layer was put at the interface by hand. The potentials have no explicit long-range electrostatics. PET-MAD's energies favour large dipoles more than r²SCAN's do, so it probably exaggerates differences between layers. The slab's free faces can set its gap. The melt's height is fixed by an assumed volume for each oxide, which the added thickness mostly repeats.", "note": "This is one small glass. Its step scatters from glass to glass by 0.6 to 1.2 V, depending on the layer, so only the mean of many is a prediction. A state's shares are as the DFT code divides it among the atoms, and another division would give other shares.", "zero_of_the_shifts": "The blank only adds HfO₂ to HfO₂, which should shift nothing, yet its vacuum step lies 0.26 ± 0.05 V from that of the stack with no layer, for an unknown cause. So the zero of these shifts is unsure by about that much, and those from the blank were mostly more negative than the measured ones. This layer's mean shift is negative from the blank and positive from the stack with no layer, so the calculation doesn't show which way it moves a threshold.", "threshold_shift_of_all_cells_V": {"mean": -0.143, "standard_error": 0.076, "cells": 127, "mean_from_the_stack_with_no_layer": 0.118}, "r2SCAN": {"vacuum_step_hafnia_less_silica_eV": -0.507, "slab_gap_eV": 2.761, "highest_filled_state_shares": {"Si": 0.0, "O": 0.95, "Hf": 0.05, "In": 0.0, "Ge": 0.0}, "lowest_empty_state_shares": {"Si": 0.01, "O": 0.56, "Hf": 0.04, "In": 0.37, "Ge": 0.01}, "threshold_shift_V": -1.021, "largest_force_left_eV_per_angstrom": 0.078, "dopants": {"Ge": {"effective_coordination_number": 4.43, "oxygen_bond_angstrom": 1.79, "share_of_its_oxygens_on_Si": 0.11, "share_of_its_oxygens_on_Hf": 0.78}, "In": {"effective_coordination_number": 4.39, "oxygen_bond_angstrom": 2.114, "share_of_its_oxygens_on_Si": 0.21, "share_of_its_oxygens_on_Hf": 0.63}}, "Si_O_Si_bridges": 45, "oxygens_on_one_Si": 6, "O_O_bonds": 0}, "structure_from_the_learned_potentials": {"cell_angstrom": [10.5, 10.5, 29.0], "elements": "Si O O O O O O O O O Si O Si O O Si Si Si O O O O Si O O O O O Si O O Si O O O Si Si O O O O O O O O Si O Si O O Si Si Si O Si Si Si Si O O Si O O Si O O O Si O O Si O O O Hf Hf Hf O O Hf Hf O O O O Hf O O O Hf O O Hf O O O Hf O O Hf Hf Hf O Hf O O O O Hf O Hf O O O Hf Hf O O O O Hf O Hf O Hf O O O O Hf O O O O O O O Hf O O O O Hf Hf In In Ge Ge In O O O O O O In O In O O O O In O O", "tags": "101111111000101100001001001001001111110001001000101111111000110011000111211211111111222211121212121221211221222221112122212122121222112111211222111111111111111111111", "positions_angstrom": [[6.876, 4.348, 11.54], [1.604, 3.578, 8.581], [9.084, 1.636, 9.453], [10.486, 3.414, 10.669], [7.647, 5.673, 11.997], [8.13, 9.668, 9.736], [7.236, 0.443, 11.808], [5.762, 4.736, 10.408], [5.581, 9.349, 10.474], [5.848, 6.997, 8.944], [1.526, 3.075, 7.048], [8.261, 9.441, 5.317], [9.291, 2.375, 10.843], [1.726, 1.472, 6.983], [5.368, 10.238, 14.397], [0.516, 7.828, 12.91], [8.939, 3.014, 5.963], [4.393, 4.19, 6.99], [9.164, 0.213, 7.44], [5.529, 4.785, 5.932], [4.226, 1.08, 10.452], [5.599, 0.946, 6.146], [9.341, 0.075, 5.823], [0.185, 9.415, 12.714], [7.541, 5.536, 7.502], [2.897, 3.779, 6.385], [1.765, 0.51, 14.731], [0.413, 10.182, 5.561], [8.28, 0.438, 8.761], [0.548, 7.571, 14.521], [4.138, 5.215, 8.223], [7.196, 8.347, 5.949], [1.554, 5.3, 10.638], [7.55, 8.264, 11.816], [0.465, 10.063, 10.174], [0.492, 0.133, 11.705], [1.535, 9.143, 9.375], [6.225, 3.686, 12.894], [1.435, 9.415, 7.801], [3.192, 10.084, 5.912], [8.231, 4.339, 5.26], [9.866, 1.298, 11.949], [5.116, 2.912, 7.686], [6.744, 0.899, 8.476], [8.378, 6.78, 9.74], [7.1, 5.345, 5.942], [7.702, 2.66, 6.987], [7.386, 6.855, 8.445], [2.987, 9.38, 10.039], [7.171, 6.848, 5.262], [1.465, 3.789, 10.178], [4.873, 5.838, 9.541], [3.238, 1.676, 11.618], [7.929, 3.192, 11.136], [4.379, 10.125, 9.747], [8.401, 6.957, 11.374], [7.098, 9.58, 10.993], [1.708, 10.411, 6.544], [7.702, 8.119, 7.479], [9.097, 1.572, 5.172], [6.446, 3.79, 14.535], [1.93, 7.397, 12.218], [4.488, 10.1, 8.142], [6.295, 1.896, 7.284], [1.335, 7.57, 9.636], [1.956, 0.746, 11.936], [5.653, 8.899, 5.967], [4.717, 10.113, 6.532], [10.487, 3.394, 6.474], [2.646, 3.041, 10.989], [2.192, 6.741, 10.744], [3.786, 6.572, 10.477], [4.63, 5.986, 23.828], [1.036, 5.861, 20.204], [4.941, 6.349, 18.368], [6.069, 9.489, 22.302], [3.486, 4.236, 16.241], [3.541, 5.971, 19.85], [1.332, 4.172, 18.058], [0.0, 2.476, 18.256], [2.274, 7.563, 19.777], [8.129, 10.139, 15.667], [9.266, 3.895, 18.916], [3.96, 8.209, 18.911], [2.188, 5.988, 23.777], [0.818, 2.488, 22.296], [9.881, 9.488, 23.828], [4.954, 0.739, 22.01], [6.223, 2.793, 20.106], [5.149, 2.187, 18.413], [7.552, 7.428, 15.367], [10.203, 7.738, 22.014], [7.88, 1.386, 16.658], [4.955, 7.737, 22.015], [4.171, 0.339, 18.974], [10.204, 4.239, 22.012], [10.297, 9.732, 18.516], [2.188, 2.488, 23.77], [6.155, 8.114, 17.813], [8.735, 4.236, 23.405], [6.072, 2.488, 22.306], [7.354, 4.35, 19.476], [9.881, 5.987, 23.828], [7.879, 8.05, 19.649], [4.076, 1.819, 12.99], [4.954, 4.237, 22.014], [2.23, 0.736, 21.814], [7.715, 4.688, 14.94], [0.82, 5.989, 22.302], [2.188, 9.492, 23.775], [3.482, 4.236, 23.402], [7.439, 2.491, 23.784], [7.482, 4.233, 21.821], [6.835, 2.232, 14.905], [2.57, 4.223, 19.725], [10.298, 5.742, 18.491], [7.482, 0.743, 21.821], [1.029, 2.504, 20.142], [7.481, 7.738, 21.82], [4.629, 9.487, 23.826], [3.482, 0.736, 23.4], [8.737, 6.198, 19.625], [6.069, 5.987, 22.304], [6.177, 5.982, 20.04], [3.483, 7.736, 23.404], [7.439, 9.491, 23.775], [6.253, 9.325, 20.097], [2.232, 4.239, 21.816], [1.427, 9.489, 19.996], [8.734, 7.737, 23.404], [9.883, 2.486, 23.825], [10.203, 0.737, 22.01], [1.273, 0.884, 18.136], [4.337, 4.255, 18.202], [4.63, 2.485, 23.828], [3.584, 2.519, 19.838], [3.951, 2.209, 16.647], [2.402, 0.876, 19.777], [7.439, 5.989, 23.777], [3.932, 9.181, 16.327], [8.892, 8.406, 17.866], [2.232, 7.737, 21.82], [0.819, 9.488, 22.3], [8.735, 0.737, 23.405], [6.042, 1.228, 13.163], [3.683, 0.54, 15.336], [5.27, 9.499, 18.632], [7.809, 5.885, 16.202], [2.211, 8.0, 16.302], [9.286, 9.246, 20.183], [9.849, 7.026, 12.09], [1.928, 3.903, 15.141], [3.521, 6.282, 16.738], [9.128, 0.911, 18.285], [6.157, 0.335, 17.533], [0.875, 2.217, 15.04], [6.948, 2.893, 17.705], [9.447, 8.428, 15.733], [5.087, 4.366, 15.13], [9.492, 5.965, 16.651], [0.589, 9.296, 16.64], [9.745, 2.393, 16.281], [6.23, 9.056, 15.834], [6.785, 5.538, 17.592], [1.157, 7.297, 18.13]]}, "structure_after_r2SCAN": {"cell_angstrom": [10.5, 10.5, 29.0], "elements": "Si O O O O O O O O O Si O Si O O Si Si Si O O O O Si O O O O O Si O O Si O O O Si Si O O O O O O O O Si O Si O O Si Si Si O Si Si Si Si O O Si O O Si O O O Si O O Si O O O Hf Hf Hf O O Hf Hf O O O O Hf O O O Hf O O Hf O O O Hf O O Hf Hf Hf O Hf O O O O Hf O Hf O O O Hf Hf O O O O Hf O Hf O Hf O O O O Hf O O O O O O O Hf O O O O Hf Hf In In Ge Ge In O O O O O O In O In O O O O In O O", "tags": "101111111000101100001001001001001111110001001000101111111000110011000111211211111111222211121212121221211221222221112122212122121222112111211222111111111111111111111", "positions_angstrom": [[6.751, 4.299, 11.493], [1.604, 3.578, 8.581], [9.052, 1.663, 9.438], [10.373, 3.493, 10.629], [7.522, 5.622, 11.969], [8.129, 9.689, 9.764], [7.176, 0.367, 11.907], [5.737, 4.706, 10.287], [5.575, 9.332, 10.46], [5.848, 6.997, 8.944], [1.526, 3.075, 7.048], [8.261, 9.441, 5.317], [9.229, 2.397, 10.835], [1.726, 1.472, 6.983], [4.658, 10.035, 14.093], [0.369, 7.761, 12.86], [8.939, 3.014, 5.963], [4.393, 4.19, 6.99], [9.164, 0.213, 7.44], [5.529, 4.785, 5.932], [4.209, 1.032, 10.527], [5.599, 0.946, 6.146], [9.341, 0.075, 5.823], [0.0, 9.324, 12.581], [7.541, 5.536, 7.502], [2.897, 3.779, 6.385], [1.136, 0.629, 14.457], [0.413, 10.182, 5.561], [8.28, 0.438, 8.761], [0.235, 7.54, 14.457], [4.138, 5.215, 8.223], [7.196, 8.347, 5.949], [1.577, 5.274, 10.661], [7.527, 8.212, 11.795], [0.414, 10.063, 10.119], [0.408, 0.083, 11.676], [1.505, 9.128, 9.37], [5.88, 3.672, 12.696], [1.435, 9.415, 7.801], [3.192, 10.084, 5.912], [8.231, 4.339, 5.26], [9.842, 1.313, 11.914], [5.116, 2.912, 7.686], [6.744, 0.899, 8.476], [8.37, 6.743, 9.726], [7.1, 5.345, 5.942], [7.702, 2.66, 6.987], [7.386, 6.855, 8.445], [2.97, 9.353, 10.012], [7.171, 6.848, 5.262], [1.381, 3.789, 10.166], [4.852, 5.855, 9.526], [3.105, 1.612, 11.607], [7.846, 3.148, 11.183], [4.362, 10.103, 9.75], [8.325, 6.875, 11.356], [7.085, 9.55, 11.005], [1.708, 10.411, 6.544], [7.702, 8.119, 7.479], [9.097, 1.572, 5.172], [5.804, 3.754, 14.329], [1.837, 7.378, 12.232], [4.488, 10.1, 8.142], [6.295, 1.896, 7.284], [1.308, 7.553, 9.645], [1.918, 0.569, 11.888], [5.653, 8.899, 5.967], [4.717, 10.113, 6.532], [10.487, 3.394, 6.474], [2.486, 2.93, 10.948], [2.168, 6.734, 10.763], [3.768, 6.586, 10.479], [3.787, 6.058, 23.605], [0.211, 5.952, 19.982], [4.135, 6.397, 18.142], [5.226, 9.561, 22.078], [2.824, 4.3, 15.935], [2.715, 6.032, 19.606], [0.489, 4.259, 17.866], [-0.8, 2.561, 18.066], [1.465, 7.638, 19.56], [7.332, 10.164, 15.446], [8.443, 3.986, 18.668], [3.142, 8.262, 18.677], [1.346, 6.06, 23.554], [-0.024, 2.56, 22.073], [9.038, 9.56, 23.605], [4.111, 0.811, 21.787], [5.388, 2.869, 19.895], [4.346, 2.248, 18.198], [6.8, 7.416, 15.122], [9.36, 7.81, 21.79], [7.105, 1.387, 16.535], [4.112, 7.809, 21.792], [3.35, 0.408, 18.759], [9.362, 4.311, 21.789], [9.498, 9.804, 18.317], [1.346, 2.56, 23.546], [5.354, 8.144, 17.603], [7.892, 4.308, 23.182], [5.229, 2.56, 22.083], [6.547, 4.413, 19.286], [9.038, 6.059, 23.605], [7.048, 8.126, 19.438], [3.84, 1.848, 13.02], [4.111, 4.309, 21.791], [1.387, 0.808, 21.591], [7.059, 4.623, 14.841], [-0.023, 6.061, 22.079], [1.346, 9.564, 23.552], [2.639, 4.308, 23.179], [6.596, 2.563, 23.561], [6.639, 4.305, 21.598], [6.136, 2.203, 14.781], [1.753, 4.29, 19.506], [9.497, 5.82, 18.288], [6.639, 0.815, 21.598], [0.207, 2.573, 19.929], [6.638, 7.81, 21.597], [3.786, 9.559, 23.602], [2.64, 0.808, 23.176], [7.922, 6.276, 19.404], [5.226, 6.059, 22.081], [5.36, 6.036, 19.822], [2.64, 7.808, 23.18], [6.596, 9.563, 23.552], [5.402, 9.383, 19.857], [1.389, 4.311, 21.592], [0.618, 9.556, 19.772], [7.891, 7.809, 23.181], [9.04, 2.558, 23.602], [9.36, 0.809, 21.787], [0.464, 0.958, 17.927], [3.533, 4.304, 17.953], [3.787, 2.557, 23.605], [2.758, 2.591, 19.599], [3.264, 2.283, 16.372], [1.592, 0.946, 19.565], [6.596, 6.061, 23.554], [3.204, 9.345, 16.199], [8.065, 8.496, 17.665], [1.389, 7.809, 21.596], [-0.024, 9.56, 22.077], [7.892, 0.809, 23.181], [5.738, 0.962, 13.122], [3.076, 0.634, 15.015], [4.426, 9.555, 18.366], [7.049, 5.9, 16.008], [1.497, 8.125, 16.114], [8.472, 9.311, 19.969], [9.782, 6.879, 12.03], [1.222, 3.911, 14.934], [2.829, 6.347, 16.478], [8.334, 0.988, 18.142], [5.369, 0.375, 17.335], [0.126, 2.235, 14.896], [6.163, 2.918, 17.516], [8.687, 8.405, 15.58], [4.415, 4.389, 14.786], [8.738, 6.127, 16.426], [-0.242, 9.397, 16.411], [8.98, 2.419, 16.096], [5.483, 9.02, 15.647], [5.997, 5.574, 17.371], [0.372, 7.385, 17.897]]}, "run_times": ["melt and quench of 2 cells with the learned potential PET-MAD, 64 runs (165 atoms): 2,403 to 6,592 s each on 4 vCPUs (AMD EPYC, Intel Xeon).", "r²SCAN relaxation, 128 runs (165 atoms): 144 to 1,420 s each on 16 vCPUs (AMD EPYC, Intel Xeon).", "HSE06 single point, 4 runs (165 atoms): 436 to 690 s each on 16 vCPUs (AMD EPYC, Intel Xeon)."]}